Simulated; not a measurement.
{"formula": "Y2Hf3Si4", "space_group": "P2_1/c", "property": "orbital make-up of the electronic states", "method": {"name": "r²SCAN, with Löwdin's projections of the states", "program": "our DFT code", "known_error": "In our tests on 61 crystals, our DFT code and VASP agreed within 0.05 eV on a centre and 1 point on a share nine times in ten, but another choice of orbitals often changes a share by 10 to 60% of itself, and typically moves a centre by 0.1 eV, or by 0.3 for an early metal's d and 0.7 for a metal's p."}, "notes": ["Our DFT code projects the states on free atoms' orbitals, made orthogonal by Löwdin's method, and our own script averages over energy, so counts and shares are approximate.", "A shell's centre is the mean energy of the middle 80% of its filled states, over all its element's atoms, and its marks are the means around their 10% and 90% points. Its count includes its share of the bonds, so a formally empty shell has one too.", "Energies are from the Fermi level, and states are counted down to −17 eV. A shell may have gaps between its marks, so its centre is a mean and needn't be a level. Weight in a distant band can pull a mark far out, and the centre too.", "Densities of states are of both spins, and are converged to about 5%, except beside narrow peaks and in dips. Those at the Fermi level are averaged over about 0.1 eV, so beside a steep edge they take in its tail.", "The rest of the states lies in shells that aren't named, such as most elements' outer s, or in no orbital, as between the atoms. Most metals' empty p shells aren't projected on, so their neighbours' counts and shares take in part of that weight.", "The d shell of Y is wide enough to take in part of the neighbours' states, so its weight in the filled states and at the Fermi level can be too high.", "These states are calculated without spin–orbit coupling, which would split Hf 5d."], "values": {"filled_shells": {"Y 4d": {"electrons_per_atom": 2.2, "centre_eV": -2.22, "lower_mark_eV": -6.9, "upper_mark_eV": -0.3}, "Hf 5d": {"electrons_per_atom": 3.2, "centre_eV": -2.05, "lower_mark_eV": -6.2, "upper_mark_eV": -0.3}, "Si 3p": {"electrons_per_atom": 3.0, "centre_eV": -2.83, "lower_mark_eV": -5.6, "upper_mark_eV": -1.3}}, "states_at_the_fermi_level_per_eV_per_atom": 0.61, "mean_states_per_eV_per_atom_in_ranges_from_the_fermi_level": {"−1.5 to 0 eV": 0.55, "−0.3 to 0 eV": 0.66, "0 to 0.3 eV": 0.59, "0 to 1.5 eV": 0.38}, "shares_at_the_fermi_level_percent": {"Hf 5d": 57, "Y 4d": 27, "Si 3p": 8, "the rest": 7}, "states_at_the_fermi_level_per_eV_per_atom_of_its_element": {"Y 4d": 0.74, "Hf 5d": 1.05, "Si 3p": 0.11}}, "structure": {"cell": {"a": 7.257, "b": 7.261, "c": 7.049, "beta": 108.36}, "sites": [["Y", "4e", 0.3096, 0.171, 0.4284], ["Hf", "2a", 0, 0, 0], ["Hf", "4e", 0.2469, 0.6793, 0.2505], ["Si", "4e", 0.008, 0.1237, 0.6294], ["Si", "4e", 0.4175, 0.5329, 0.6299]], "relaxed_in": "r²SCAN", "starting_structure": "a calculated one from the Alexandria database"}, "ground_state": {"method": "r²SCAN", "program": "our DFT code", "energy_above_hull_meV_per_atom": 0, "magnetic_order": "none"}, "notes_on_the_results": {"notes": ["Within 1.5 eV of the Fermi level the density of states, per eV and atom and averaged over about 0.1 eV, is highest (0.83) at −0.45 eV. It stays above half of that from −0.93 to +0.58 eV. Within 1.5 eV of the Fermi level it is lowest (0.15) at −1.05 eV."]}, "run_times": {"this_property": ["Our DFT code, r²SCAN single point with density of states (18 atoms, 150 k-points, 900-point k-mesh for the density of states): 83 s on 16 vCPUs (AMD EPYC)."]}}